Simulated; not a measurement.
{"material": "amorphous SiO₂/largely crystalline HfO₂ with an oxide layer of 75% Pb and 25% Cs", "family": "dipole layers between amorphous silica and largely crystalline hafnia", "design": {"dopant": "Cs", "codopant": "Pb", "share": 75}, "added_cations_1e14_per_cm2": {"Cs": 1.81, "Pb": 5.44}, "method": "Learned potentials made this structure. NEP89 quenched the two films, and PET-MAD relaxed them, and then, with every mass set to 25 u, melted the middle of the stack at 5000 K, held it at 3200 K for 4.5 ps, cooled it to 1400 K in 9 ps and then to 100 K, and relaxed it. r²SCAN at 500 eV (PAW, Γ point, dipole correction) then relaxed it for up to 12 steps, towards 0.12 eV/Å. Atoms tagged 0 stayed where the potentials put them, and those tagged 2 moved as one body. The undoped stacks' and crystalline oxides' values were calculated beforehand in the DFT code, with the same PAW files. A threshold shift is the vacuum step of a blank, which is the same stack with a layer of HfO₂, less this stack's.", "check_against_measurements": "This method missed its check: for six elements, differences between mean shifts were 0.32 V off, where 0.25 was allowed and predicting no change gives 0.44. That supports a large change's direction, and not its size. The other quantities are unchecked. No measured shift was compared for Cs. No measured shift was compared for Pb.", "limits": "There is no silicon channel, gate metal or fixed charge, and the layer was put at the interface by hand. The potentials have no explicit long-range electrostatics. PET-MAD's energies favour large dipoles more than r²SCAN's do, so it probably exaggerates differences between layers. The slab's free faces can set its gap. The melt's height is fixed by an assumed volume for each oxide, which the added thickness mostly repeats.", "note": "This is one small glass. Its step scatters from glass to glass by 0.6 to 1.2 V, depending on the layer, so only the mean of many is a prediction. A state's shares are as the DFT code divides it among the atoms, and another division would give other shares.", "zero_of_the_shifts": "The blank only adds HfO₂ to HfO₂, which should shift nothing, yet its vacuum step lies 0.26 ± 0.05 V from that of the stack with no layer, for an unknown cause. So the zero of these shifts is unsure by about that much, and those from the blank were mostly more negative than the measured ones.", "threshold_shift_of_all_cells_V": {"mean": -1.32, "standard_error": 0.08, "cells": 127, "mean_from_the_stack_with_no_layer": -1.052}, "r2SCAN": {"vacuum_step_hafnia_less_silica_eV": -0.369, "slab_gap_eV": 3.309, "highest_filled_state_shares": {"O": 0.94, "Si": 0.0, "Hf": 0.05, "Pb": 0.01, "Cs": 0.0}, "lowest_empty_state_shares": {"O": 0.38, "Si": 0.02, "Hf": 0.02, "Pb": 0.57, "Cs": 0.01}, "threshold_shift_V": -1.202, "largest_force_left_eV_per_angstrom": 0.094, "dopants": {"Cs": {"effective_coordination_number": 5.67, "oxygen_bond_angstrom": 3.073, "share_of_its_oxygens_on_Si": 0.4, "share_of_its_oxygens_on_Hf": 0.7}, "Pb": {"effective_coordination_number": 3.72, "oxygen_bond_angstrom": 2.366, "share_of_its_oxygens_on_Si": 0.33, "share_of_its_oxygens_on_Hf": 0.67}}, "Si_O_Si_bridges": 44, "oxygens_on_one_Si": 8, "O_O_bonds": 0}, "structure_from_the_learned_potentials": {"cell_angstrom": [10.5, 10.5, 30.0], "elements": "O Si Si O O Si Si O O Si O O O O O O Si Si O O O O O Si O O O O O Si O O Si Si Si O O O O O Si O Si O O Si O Si O O O O O O Si Si Si O Si O Si O O O O O Si Si Si O O O O O O O Hf O O Hf Hf O Hf O Hf O O Hf O O O Hf O O Hf O Hf O O Hf O O O O Hf O O O Hf Hf O O O Hf O Hf O Hf O O O Hf O Hf O Hf O O O Hf O O Hf O O Hf O Hf O O O Hf O O O O Pb Pb O O Cs Pb Pb Pb O O Pb Cs O", "tags": "011101101001001000001100111100000101100011010011010001100011010011011000122121121211212112122221111211222212211222212111211221121211122122112122111111111111111", "positions_angstrom": [[3.617, 1.126, 7.522], [0.643, 0.14, 11.6], [7.82, 8.722, 12.401], [8.526, 1.618, 10.446], [2.63, 7.328, 5.695], [6.667, 4.806, 11.143], [3.389, 1.435, 11.638], [6.095, 4.151, 5.932], [3.876, 8.866, 13.653], [1.507, 3.139, 6.318], [9.418, 0.23, 6.149], [1.888, 8.143, 10.136], [2.141, 4.634, 6.079], [0.182, 6.115, 6.141], [6.113, 3.415, 10.415], [10.441, 2.784, 5.985], [6.279, 2.517, 6.122], [1.749, 6.162, 6.471], [7.219, 9.412, 7.0], [8.988, 1.961, 8.072], [7.792, 2.119, 13.071], [7.95, 10.184, 11.809], [2.459, 2.173, 5.421], [8.832, 9.543, 7.101], [10.072, 0.967, 12.515], [4.425, 8.435, 11.079], [8.28, 7.678, 11.207], [2.023, 6.765, 12.546], [9.32, 8.074, 6.705], [2.61, 7.685, 8.79], [4.846, 8.746, 6.462], [6.202, 2.205, 7.721], [6.778, 5.261, 6.922], [8.153, 8.583, 15.522], [9.443, 6.507, 7.077], [0.366, 0.656, 10.071], [6.231, 8.613, 12.752], [1.699, 2.822, 7.912], [9.465, 6.393, 8.708], [7.808, 2.2, 5.67], [1.157, 7.617, 11.483], [5.832, 6.176, 10.75], [3.26, 8.761, 6.238], [0.017, 6.504, 11.07], [5.09, 1.649, 5.405], [9.194, 1.832, 6.447], [3.102, 1.623, 10.038], [4.764, 9.324, 12.409], [9.324, 9.931, 8.6], [8.227, 5.137, 10.721], [3.969, 6.852, 9.104], [2.619, 8.9, 7.716], [6.53, 4.688, 8.422], [0.474, 9.041, 11.962], [8.5, 1.192, 12.026], [3.077, 2.262, 8.549], [6.088, 8.315, 7.368], [6.265, 6.781, 6.878], [9.07, 6.475, 10.336], [2.084, 0.596, 12.145], [3.602, 1.123, 5.891], [3.547, 2.828, 12.423], [8.343, 5.433, 6.578], [1.749, 6.509, 8.078], [8.52, 8.657, 13.884], [2.34, 2.455, 17.045], [5.746, 3.326, 8.799], [9.428, 0.93, 9.283], [5.139, 7.432, 10.034], [5.972, 8.356, 9.0], [3.092, 10.142, 5.388], [4.138, 3.494, 8.649], [1.363, 0.77, 18.856], [0.277, 7.825, 22.588], [0.326, 9.576, 24.543], [6.765, 8.38, 18.623], [1.692, 9.575, 23.068], [2.961, 5.747, 17.202], [9.329, 5.311, 19.551], [6.941, 2.568, 23.087], [5.686, 7.72, 20.412], [5.53, 0.823, 22.598], [5.571, 4.488, 20.458], [6.347, 2.596, 20.902], [9.532, 4.319, 24.179], [4.238, 6.155, 20.754], [8.385, 9.572, 24.609], [0.178, 4.262, 20.466], [1.953, 7.819, 18.974], [8.052, 4.318, 22.8], [4.848, 6.852, 18.471], [6.941, 6.069, 23.086], [3.128, 9.573, 24.603], [8.386, 6.072, 24.608], [1.692, 2.574, 23.066], [6.773, 9.53, 20.996], [5.693, 0.695, 20.397], [6.85, 4.511, 15.889], [5.141, 6.902, 15.816], [6.944, 9.57, 23.082], [1.426, 9.707, 20.935], [3.906, 1.139, 19.586], [5.571, 2.568, 24.559], [5.525, 4.318, 22.6], [1.691, 6.075, 23.068], [2.807, 7.825, 22.784], [6.756, 0.783, 18.665], [8.055, 7.82, 22.795], [9.531, 7.821, 24.178], [5.301, 5.21, 16.965], [6.803, 6.07, 20.963], [5.526, 7.814, 22.6], [8.385, 2.568, 24.612], [9.533, 0.822, 24.177], [5.572, 6.067, 24.559], [2.724, 9.696, 19.246], [0.275, 4.324, 22.587], [0.123, 0.854, 20.453], [4.26, 4.095, 15.603], [3.635, 9.438, 17.41], [0.328, 2.574, 24.544], [2.412, 4.18, 16.181], [3.964, 4.038, 19.251], [4.274, 4.322, 24.181], [5.57, 9.571, 24.55], [2.829, 5.991, 19.293], [9.579, 2.555, 20.039], [2.809, 0.822, 22.782], [4.366, 9.262, 20.263], [4.274, 7.821, 24.181], [1.548, 2.536, 20.9], [6.738, 9.266, 16.038], [7.984, 9.862, 18.214], [2.805, 4.327, 22.785], [0.327, 6.072, 24.545], [2.559, 2.524, 19.032], [0.28, 0.828, 22.587], [4.275, 0.821, 24.179], [9.36, 10.083, 19.572], [6.431, 4.543, 18.594], [8.058, 0.821, 22.792], [5.243, 8.39, 17.141], [3.128, 2.574, 24.595], [3.128, 6.075, 24.6], [6.469, 4.693, 12.75], [4.661, 0.414, 12.003], [8.436, 3.786, 18.207], [1.523, 4.388, 12.472], [1.431, 4.327, 18.857], [8.311, 7.03, 15.872], [0.182, 1.244, 15.416], [10.35, 7.693, 20.283], [8.301, 5.279, 14.524], [5.707, 2.781, 13.834], [1.423, 5.945, 20.907], [9.144, 9.494, 16.487], [4.373, 6.663, 13.637], [1.388, 7.997, 15.777], [1.258, 4.44, 14.617]]}, "structure_after_r2SCAN": {"cell_angstrom": [10.5, 10.5, 30.0], "elements": "O Si Si O O Si Si O O Si O O O O O O Si Si O O O O O Si O O O O O Si O O Si Si Si O O O O O Si O Si O O Si O Si O O O O O O Si Si Si O Si O Si O O O O O Si Si Si O O O O O O O Hf O O Hf Hf O Hf O Hf O O Hf O O O Hf O O Hf O Hf O O Hf O O O O Hf O O O Hf Hf O O O Hf O Hf O Hf O O O Hf O Hf O Hf O O O Hf O O Hf O O Hf O Hf O O O Hf O O O O Pb Pb O O Cs Pb Pb Pb O O Pb Cs O", "tags": "011101101001001000001100111100000101100011010011010001100011010011011000122121121211212112122221111211222212211222212111211221121211122122112122111111111111111", "positions_angstrom": [[3.617, 1.126, 7.522], [0.71, 0.071, 11.521], [7.935, 8.682, 12.248], [8.613, 1.64, 10.455], [2.63, 7.328, 5.695], [6.678, 4.767, 11.1], [3.44, 1.31, 11.595], [6.095, 4.151, 5.932], [4.075, 8.688, 13.686], [1.507, 3.139, 6.318], [9.418, 0.23, 6.149], [1.86, 8.125, 10.117], [2.141, 4.634, 6.079], [0.182, 6.115, 6.141], [6.132, 3.37, 10.392], [10.441, 2.784, 5.985], [6.279, 2.517, 6.122], [1.749, 6.162, 6.471], [7.219, 9.412, 7.0], [8.988, 1.961, 8.072], [8.017, 2.194, 13.09], [8.131, 10.213, 11.882], [2.459, 2.173, 5.421], [8.832, 9.543, 7.101], [10.256, 1.016, 12.448], [4.414, 8.364, 11.091], [8.284, 7.739, 10.948], [2.02, 6.733, 12.496], [9.32, 8.074, 6.705], [2.61, 7.685, 8.79], [4.846, 8.746, 6.462], [6.202, 2.205, 7.721], [6.778, 5.261, 6.922], [8.383, 8.142, 15.221], [9.443, 6.507, 7.077], [0.427, 0.627, 10.001], [6.361, 8.598, 12.589], [1.699, 2.822, 7.912], [9.465, 6.393, 8.708], [7.808, 2.2, 5.67], [1.133, 7.571, 11.46], [5.836, 6.131, 10.703], [3.26, 8.761, 6.238], [-0.005, 6.455, 11.067], [5.09, 1.649, 5.405], [9.194, 1.832, 6.447], [3.143, 1.566, 10.001], [4.854, 9.234, 12.412], [9.324, 9.931, 8.6], [8.234, 5.121, 10.711], [3.969, 6.852, 9.104], [2.619, 8.9, 7.716], [6.53, 4.688, 8.422], [0.425, 8.999, 11.905], [8.665, 1.23, 12.041], [3.077, 2.262, 8.549], [6.088, 8.315, 7.368], [6.265, 6.781, 6.878], [9.077, 6.454, 10.3], [2.199, 0.354, 12.031], [3.602, 1.123, 5.891], [3.481, 2.703, 12.378], [8.343, 5.433, 6.578], [1.749, 6.509, 8.078], [8.729, 8.302, 13.61], [2.615, 2.084, 16.469], [5.746, 3.326, 8.799], [9.463, 0.927, 9.276], [5.149, 7.415, 10.025], [5.972, 8.356, 9.0], [3.092, 10.142, 5.388], [4.138, 3.494, 8.649], [1.637, 0.428, 18.276], [0.532, 7.462, 21.995], [0.581, 9.213, 23.95], [6.959, 7.942, 18.109], [1.947, 9.211, 22.475], [3.114, 5.618, 16.642], [9.625, 5.002, 18.988], [7.195, 2.204, 22.493], [5.898, 7.349, 19.857], [5.784, 0.459, 22.005], [5.815, 4.138, 19.871], [6.584, 2.244, 20.316], [9.787, 3.956, 23.585], [4.457, 5.731, 20.208], [8.639, 9.209, 24.015], [0.455, 3.905, 19.861], [2.181, 7.519, 18.464], [8.307, 3.954, 22.206], [5.022, 6.522, 17.986], [7.195, 5.706, 22.493], [3.382, 9.209, 24.009], [8.641, 5.709, 24.015], [1.946, 2.21, 22.472], [7.067, 9.175, 20.374], [5.946, 0.341, 19.837], [6.884, 3.964, 15.43], [5.45, 6.494, 15.366], [7.199, 9.206, 22.488], [1.674, 9.374, 20.363], [4.184, 0.813, 19.008], [5.825, 2.205, 23.965], [5.78, 3.954, 22.007], [1.945, 5.711, 22.474], [3.061, 7.462, 22.191], [6.984, 0.424, 18.104], [8.31, 7.456, 22.201], [9.785, 7.458, 23.585], [5.411, 4.824, 16.561], [7.038, 5.705, 20.379], [5.781, 7.45, 22.006], [8.64, 2.204, 24.018], [9.788, 0.458, 23.584], [5.826, 5.703, 23.966], [2.998, 9.373, 18.72], [0.53, 3.96, 21.993], [0.398, 0.53, 19.877], [4.249, 3.873, 15.169], [3.886, 9.109, 16.91], [0.583, 2.211, 23.95], [2.405, 3.944, 15.895], [4.276, 3.767, 18.417], [4.528, 3.959, 23.587], [5.825, 9.207, 23.956], [3.058, 5.71, 18.717], [9.855, 2.215, 19.371], [3.064, 0.459, 22.189], [4.619, 8.942, 19.77], [4.529, 7.458, 23.587], [1.836, 2.225, 20.284], [7.002, 8.944, 15.646], [8.181, 9.448, 17.839], [3.06, 3.963, 22.191], [0.581, 5.709, 23.951], [2.86, 2.153, 18.414], [0.535, 0.464, 21.993], [4.53, 0.458, 23.585], [9.619, 9.738, 19.121], [6.749, 4.257, 18.082], [8.312, 0.457, 22.198], [5.463, 8.033, 16.611], [3.383, 2.21, 24.002], [3.383, 5.712, 24.006], [6.462, 4.628, 12.687], [4.728, 0.322, 11.973], [8.722, 3.559, 17.582], [1.574, 4.21, 12.269], [1.686, 3.978, 18.144], [8.427, 6.581, 15.543], [0.172, 1.009, 15.334], [10.585, 7.363, 19.695], [8.418, 4.824, 14.111], [5.758, 2.559, 13.854], [1.672, 5.561, 20.305], [9.399, 9.002, 16.2], [4.403, 6.392, 13.354], [1.558, 7.871, 15.348], [1.191, 4.179, 14.389]]}, "run_times": ["melt and quench of 2 cells with the learned potential PET-MAD, 64 runs (159 atoms): 3,173 to 6,071 s each on 4 vCPUs (AMD EPYC).", "r²SCAN relaxation, 127 runs (159 atoms): 117 to 1,198 s each on 16 vCPUs (AMD EPYC, Intel Xeon).", "HSE06 single point, 4 runs (159 atoms): 474 to 796 s each on 16 vCPUs (AMD EPYC, Intel Xeon)."]}